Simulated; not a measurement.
{"step": "Cu(CH3C(O)CHC(CH2)O)* → Cu* + CH3C(O)CHC(CH2)O*", "face": "Cu(111)", "about": "Part of a network of reactions for the thermal atomic layer deposition of Cu on itself. The slab was cut from the crystal at rev-vdW-DF2's lattice (a = 3.608 Å), and is 6.2 Å thick, with its lowest 50% of atoms held. In rev-vdW-DF2's tests of this slab with Cl, CO and an adatom, a finer k-mesh than the energies' moved an energy of adsorption by up to 0.02 eV (1.4%), a wider cell (where the site was the same) by 0.03 eV (2.2%), and more held layers by 0.04 eV (3.0%), where the percentages are of those energies' mean size.", "method": "Plane-wave PAW DFT in our DFT code. rev-vdW-DF2 made the structures and vibrations, from starts that learned potentials proposed, and r²SCAN+rVV10, optB88-vdW and RPBE are single points on those structures. optB88-vdW is close kin to rev-vdW-DF2, so their agreement shows little, and RPBE has no dispersion, so it binds large fragments too weakly. A star marks what is adsorbed. Each fragment is alone in its cell on a clean face, where a film that grows is crowded and rough. Energies are electronic, with no zero-point energy unless they say so. The slab is Cu64, with its lowest 32 atoms held, in a cell of 0.90 nm² by 22.5 Å, with a dipole correction. Its k-mesh is 2×2 shifted for structures and 4×4 shifted for energies, which are extrapolated from a Gaussian smearing of 0.2 eV. Each energy had a search for lower electronic states. rev-vdW-DF2's also tested for a magnet, and the other methods have spin only where it found one. Wavenumbers are with the slab held still, so by the reduced mass the stretch of a bond to one of its atoms is too low, by up to about half where that atom is much the lighter. Reactants and products are each at their lowest found, and apart, from runs that aren't among those timed here. Atoms count as bonded within 1.22 times the sum of their covalent radii plus 0.1 Å, and hollows of different stacking aren't told apart.", "search": "The learned potential PET-MAD began 32 scans, and refined the lowest, which it also tried at 24 other places. Another learned potential climbed from 32 copies of the lowest tops. DFT tried 3 of the lowest paths, and a lower one may exist. Moves between sites and conformers are taken to be faster than the step. One calculator jumped between all these structures, which is the likely cause of any warning on its trajectory's energy.", "known_errors": ["Against 15 barriers of small molecules on Ru, Rh, Ir and NiAl, derived from measurements (three are those of functionals that match molecular beams, one of them RPBE), the mean absolute error was 0.41 eV (46% of the mean size) in rev-vdW-DF2, 0.50 (55%) in r²SCAN+rVV10, 0.35 (39%) in optB88-vdW and 0.16 (18%) in RPBE. On average rev-vdW-DF2 put the 7 from the gas 0.56 eV (77%) too low, the 5 splittings on the surface 0.29 eV (31%) too low and the 3 recombinations 0.28 eV (22%) too high. In rev-vdW-DF2, 29 differences between them of over 0.2 eV (0.87 on average) were 58% off, and 86% had the right sign. So rev-vdW-DF2 missed our pass mark (0.2 eV and 25%, with differences under 50% off and 85% right in sign). RPBE met it. Trends between faces are barely tested. No measured case had a halogen, a precursor or a large ligand, or was on Mo or a silicide.", "In all 26 whole reactions that were checked against tabulated enthalpies (of metal halides, carbonyls and RuO₄), all four methods put the way from the gaseous precursor to the film too far uphill, by a mean 1.6 to 1.9 eV a molecule (47% to 57% of the mean size). Their spread doesn't show this error, and how it's shared among the steps is unknown.", "A random 162 steps were searched again on PET-MAD alone, about three times as hard and from another seed. In rev-vdW-DF2 its top was over 0.1 eV lower (about 14% of a typical barrier) in 24, and that much higher in 11. Only 10 of the lower ones were converged saddles that lead to the products, and those were at most 0.5 eV lower.", "As a test of the program alone, VASP made r²SCAN+rVV10 single points on the same structures for 1099 steps of smaller fragments without spin. Its barriers differed from our DFT code's by a mean 0.004 eV (0.6% of their mean size), and by at most 0.03."], "outcome": "The top is a saddle that was converged on DFT's forces, with a negative curvature along its mode. DFT relaxations from its two sides gave the structures before and after it. Those could stop at 0.05 eV/Å, so either may be a shelf and no true minimum.", "top_above_the_reactants_eV": {"rev-vdW-DF2": 0.62, "r²SCAN+rVV10": 0.64, "optB88-vdW": 0.61, "RPBE": 0.69, "range": "0.08 eV, 12% of their mean size (0.03 eV without RPBE)"}, "reaction_energy_eV": {"rev-vdW-DF2": 0.41, "r²SCAN+rVV10": 0.4, "optB88-vdW": 0.44, "RPBE": 0.56, "range": "0.16 eV, 35% of their mean size (0.04 eV without RPBE)", "signs": "agree"}, "rates": {"about": "By transition-state theory, at kT/h over the highest in free energy of the top and the two sides, with no tunnelling, diffusion or count of equivalent paths. Where two fragments meet, a constant is per site, and is to be multiplied by both coverages. The adsorbate's atoms vibrate harmonically on a rigid slab, with imaginary modes and those under 50 cm⁻¹ raised to that, which understates the entropy of what is loosely bound.", "°C": [200, 300, 400], "forward": {"rev-vdW-DF2_zero_point_change_to_the_top_eV": -0.03, "rev-vdW-DF2_prefactor_over_the_top_at_300_°C_per_s": "5.9e+12", "log10_rate_constant_per_s": {"rev-vdW-DF2": [6.5, 7.6, 8.4], "r²SCAN+rVV10": [6.2, 7.4, 8.2], "optB88-vdW": [6.6, 7.7, 8.4], "RPBE": [5.7, 7.0, 7.8], "range": [0.9, 0.7, 0.6], "range_without_RPBE": [0.4, 0.3, 0.2]}}, "backward": {"rev-vdW-DF2_zero_point_change_to_the_top_eV": -0.01, "rev-vdW-DF2_prefactor_over_the_top_at_300_°C_per_s": "7.1e+12", "log10_rate_constant_per_s": {"rev-vdW-DF2": [10.7, 11.1, 11.4], "r²SCAN+rVV10": [10.3, 10.8, 11.1], "optB88-vdW": [11.1, 11.5, 11.7], "RPBE": [11.6, 11.8, 12.0], "range": [1.3, 1.0, 0.9], "range_without_RPBE": [0.8, 0.7, 0.6]}}}, "in_rev-vdW-DF2": {"apart": {"Cu(CH3C(O)CHC(CH2)O)*": "Cu to 3 Cu; C to 1 Cu (×2); O to 1 Cu", "Cu*": "Cu to 3 Cu", "CH3C(O)CHC(CH2)O*": "C to 1 Cu (×3); O to 2 Cu; O to 1 Cu"}, "along_the_path": {"before": {"eV_against_the_top_on_the_structures_mesh": -0.64, "parting_Cu1–O14_Å": 1.97, "bonded": "Cu to 4 Cu; C to 1 Cu (×2); O to 1 Cu"}, "top": {"eV_against_the_top_on_the_structures_mesh": 0.0, "parting_Cu1–O14_Å": 2.58, "bonded": "Cu to 3 Cu; C to 1 Cu (×2); O to 1 Cu (×2)"}, "after": {"eV_against_the_top_on_the_structures_mesh": -0.03, "parting_Cu1–O14_Å": 3.33, "bonded": "Cu to 3 Cu; C to 1 Cu (×2); O to 1 Cu (×2)"}}, "at_the_top": {"bonds_to_the_slab_Å": {"Cu1–Cu(s)": [2.34, 2.35, 2.57], "C2–Cu(s)": [2.08], "O6–Cu(s)": [1.98], "C7–Cu(s)": [2.18], "O14–Cu(s)": [2.07]}, "own_bonds_Å": {"C2–C5": 1.44, "C5–O6": 1.29, "C5–C7": 1.47, "C7–C9": 1.43, "C9–C10": 1.51, "C9–O14": 1.28}, "bader_charge_e": -0.83, "bader_charges_e": {"Cu1": 0.14, "C2": -0.19, "C5": 0.73, "O6": -1.12, "C7": -0.17, "C9": 0.78, "C10": 0.0, "O14": -1.15}, "work_function_eV": {"clean": 5.02, "with_it": 4.35}, "d_band_centre_of_the_bonded_atoms_when_clean_eV": -2.44, "largest_move_of_a_slab_atom_Å": 0.15, "wavenumbers_cm-1": "46i 40 53 80 85 105 106 179 190 201 227 291 321 365 377 494 545 624 653 701 809 863 886 924 985 990 999 1151 1199 1317 1336 1385 1406 1418 1426 1435 2935 2997 3002 3034 3047 3082", "structure_Å": "Cu1 0.00 0.00 1.83; C2 2.06 5.62 2.18; H3 2.98 6.05 2.60; H4 1.15 6.13 2.50; C5 1.96 4.18 2.14; O6 0.80 3.62 1.98; C7 3.18 3.38 2.28; H8 4.03 3.93 2.69; C9 3.18 1.98 2.56; C10 4.28 1.41 3.42; H11 4.56 0.41 3.07; H12 5.17 2.06 3.44; H13 3.91 1.31 4.45; O14 2.29 1.15 2.15; Cu(s) -1.66 -0.96 0.11; Cu(s) 0.86 -1.08 -0.08; Cu(s) -0.52 1.22 -0.10; Cu(s) 2.15 5.72 0.11; Cu(s) 0.74 3.37 0.01; Cu(s) 3.47 3.40 0.12; Cu(s) 2.05 1.14 0.09"}}, "run_times": ["a search for a fragment's poses with the learned potential PET-MAD (78 atoms): 1,106 s on 16 vCPUs (Intel Xeon).", "a search for a step's saddles with the learned potential PET-MAD (78 atoms): 886 s on 16 vCPUs (AMD EPYC).", "rev-vdW-DF2 search for a saddle and its ends in our DFT code, with the learned potential PET-MAD choosing the steps, 2 runs (78 atoms): 598 to 887 s each on 16 vCPUs (AMD EPYC, Intel Xeon).", "rev-vdW-DF2 relaxation of a slab in our DFT code (64 atoms): 33 s on 16 vCPUs (AMD EPYC).", "rev-vdW-DF2 single point on a slab in our DFT code, with a search for lower electronic states, 3 runs (64 to 78 atoms): 61 to 810 s each on 16 vCPUs (AMD EPYC, Intel Xeon).", "r²SCAN+rVV10 single point on a slab in our DFT code, with a search for lower electronic states, 2 runs (64 to 78 atoms): 156 to 384 s each on 16 vCPUs (AMD EPYC, Intel Xeon).", "optB88-vdW single point on a slab in our DFT code, with a search for lower electronic states, 2 runs (64 to 78 atoms): 51 to 137 s each on 16 vCPUs (AMD EPYC).", "RPBE single point on a slab in our DFT code, with a search for lower electronic states, 2 runs (64 to 78 atoms): 42 to 46 s each on 16 vCPUs (AMD EPYC).", "searches for saddles and their ends with a learned potential, and not DFT (78 atoms): 19 s on one shared H100.", "rev-vdW-DF2 force constants of an adsorbate by finite differences in our DFT code, 3 runs (78 atoms): 558 to 716 s each on 16 vCPUs (Intel Xeon)."]}